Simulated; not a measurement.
{"formula": "Cs2NiPu3O12", "space_group": "R-3m", "property": "band gap", "method": {"name": "HSE06, without phonons or spin–orbit coupling", "program": "dft", "known_error": "We have no test on such magnets, and in our tests on four magnetic dioxides of actinides HSE06 missed the measured gap by 0.3 eV on average."}, "notes": ["The least direct gap is taken within one spin.", "HSE06 with spin–orbit coupling isn't set up here for magnets.", "Spin–orbit coupling, which is left out, splits a partly filled f shell, and may change this gap markedly.", "Coordinates of k are in the reciprocal axes of the conventional cell.", "The remaining notes are on the crystal's structure and ground state.", "A partly filled 5f shell has several states in r²SCAN, and a calculation can end in one that is up to 0.1 eV per atom above the lowest, with another gap and another ranking of the magnetic orders.", "r²SCAN puts the filled 5f levels of plutonium too high and the empty ones too low, so the real gap may be much wider than r²SCAN's, as it was by 1.5 to 2 eV in our tests of three dioxides.", "r²SCAN can choose the wrong magnetic order, or give one to a crystal that really has none."], "caution": "The crystal's structure or ground state is in some doubt; see the notes after the results.", "values": {"band_gap_eV": 2.15, "gap_type": "indirect", "valence_top_at": "zone-boundary point k = (0.5, 0, 0.5)", "conduction_bottom_at": "zone-boundary point k = (0, 0, 1.5)", "least_direct_gap_eV": 2.18, "least_direct_gap_at": "zone-boundary point k = (0.5, 0, 0.5)", "band_gap_with_spin_orbit_eV": null}, "structure": {"cell": {"a": 7.805, "c": 17.255}, "sites": [["Cs", "6c", 0, 0, 0.3744], ["Ni", "3a", 0, 0, 0], ["Pu", "9d", 0.5, 0, 0.5], ["O", "18h", 0.1229, 0.8771, 0.9355], ["O", "18h", 0.1294, 0.8706, 0.1955]], "relaxed_in": "r²SCAN", "starting_structure": "a calculated one from the Alexandria database"}, "ground_state": {"method": "r²SCAN", "program": "dft", "energy_above_hull_meV_per_atom": 42, "band_gap_eV": 0.78, "band_gap_with_spin_orbit_eV": 0.6, "magnetic_order": "ferromagnetic"}, "notes_on_the_results": {"notes": ["Both edges belong to the majority spin.", "The remaining notes are on the crystal's structure and ground state.", "The ground state's moments on plutonium are the spins alone, without the orbital moments that spin–orbit coupling brings. The real moments on plutonium, and their order, may be quite different, or they may vanish.", "A distortion to a lower symmetry strains the crystal by up to 1.1% and shifts atoms by up to 0.07 Å, which is averaged out in the structure that is given."]}, "run_times": {"this_property": ["HSE06 single point with band energies, 2 runs (18 atoms, 3×3×3 k-mesh, bands at 5 k-points, spin-polarised): 5.8 to 9.6 min each on 16 vCPUs (Intel Xeon).", "PBEsol+U single point, 2 runs (18 atoms, 2×2×2 k-mesh, spin-polarised): 23 to 26 s each on 4 vCPUs (Intel Xeon).", "PBEsol+U search for the lowest filling of the orbitals (18 atoms, 2×2×2 k-mesh, spin-polarised, light settings): 91 s on 4 vCPUs (Intel Xeon).", "Together these used 4.3 vCPU-hours."]}}